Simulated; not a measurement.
{"formula": "KYbO2", "space_group": "P6_3/mmc", "property": "orbital make-up of the electronic states", "method": {"name": "r²SCAN, with Löwdin's projections of the states", "program": "our DFT code", "known_error": "In our tests on 61 crystals, our DFT code and VASP agreed within 0.05 eV on a centre and 1 point on a share nine times in ten, but another choice of orbitals often changes a share by 10 to 60% of itself, and typically moves a centre by 0.1 eV, or by 0.3 for an early metal's d and 0.7 for a metal's p."}, "notes": ["Our DFT code projects the states on free atoms' orbitals, made orthogonal by Löwdin's method, and our own script averages over energy, so counts and shares are approximate.", "A shell's centre is the mean energy of the middle 80% of its filled states, over all its element's atoms, and its marks are the means around their 10% and 90% points. Its count includes its share of the bonds, so a formally empty shell has one too.", "What a shell has below the lowest energy that is counted, as in the 2s bands of N, O and F, is left out, so its count can be short.", "Energies are from the valence-band top, and states are counted down to −12 eV, or −17 for K 3p. A shell may have gaps between its marks, so its centre is a mean and needn't be a level. Weight in a distant band can pull a mark far out, and the centre too.", "The shares of the highest filled and the lowest empty state are means over any states that are degenerate with them. Those within 0.3 eV can differ, since a flatter band nearby can outweigh that state.", "The rest of the states lies in shells that aren't named, such as most elements' outer s, or in no orbital, as between the atoms. Most metals' empty p shells aren't projected on, so their neighbours' counts and shares take in part of that weight.", "The d shell of Yb is wide enough to take in part of the neighbours' states, so its weight in the filled states can be too high.", "These states are calculated without spin–orbit coupling, which would split Yb 4f.", "The remaining notes are on the crystal's structure and ground state.", "r²SCAN binds trivalent Yb too weakly, by about 0.6 eV for each Yb atom beyond its usual error, and divalent YbCl₂ by 0.4, in our tests against measurement. It also puts Yb's filled 4f levels too high, which narrows the gap of a compound of divalent Yb or closes it.", "Beside the open 4f shell of trivalent Ce, Eu or Yb, the gap in r²SCAN usually opens at the 4f levels, and was 4 to 8 times too narrow in our tests on five oxides.", "With spin–orbit coupling a gap in r²SCAN is usually too narrow, so it needn't be nearer the real one than the gap without.", "r²SCAN can choose the wrong magnetic order, or give one to a crystal that really has none."], "caution": "The crystal's structure or ground state is in some doubt; see the notes after the results.", "values": {"filled_shells": {"K 3p": {"electrons_per_atom": 5.9, "centre_eV": -13.36, "lower_mark_eV": -13.8, "upper_mark_eV": -13.2}, "Yb 5d": {"electrons_per_atom": 1.2, "centre_eV": -2.86, "lower_mark_eV": -3.7, "upper_mark_eV": -1.8}, "Yb 4f": {"electrons_per_atom": 13.1, "centre_eV": -1.51, "lower_mark_eV": -2.7, "upper_mark_eV": -0.5}, "O 2p": {"electrons_per_atom": 5.0, "centre_eV": -2.34, "lower_mark_eV": -3.4, "upper_mark_eV": -1.1}}, "shares_within_0.3_eV_of_the_valence_band_top_percent": {"Yb 4f": 68, "O 2p": 29, "Yb 5d": 1, "the rest": 2}, "shares_within_0.3_eV_of_the_conduction_band_bottom_percent": {"Yb 4f": 89, "O 2p": 10, "the rest": 1}, "shares_of_the_highest_filled_state_percent": {"Yb 4f": 58, "O 2p": 40, "the rest": 1}, "shares_of_the_lowest_empty_state_percent": {"Yb 4f": 95, "O 2p": 4, "the rest": 1}, "other_spins_edge_below_the_valence_band_top_eV": 0.49, "other_spins_edge_above_the_conduction_band_bottom_eV": 2.96, "top_and_bottom_have_opposite_spins": false}, "structure": {"cell": {"a": 3.394, "c": 12.323}, "sites": [["K", "2c", "1/3", "2/3", 0.25], ["Yb", "2a", 0, 0, 0], ["O", "4f", "1/3", "2/3", 0.5918]], "relaxed_in": "r²SCAN", "starting_structure": "a guess, made by putting other elements into another crystal's structure, and relaxing or resizing it with learned potentials"}, "ground_state": {"method": "r²SCAN", "program": "our DFT code", "energy_above_hull_meV_per_atom": 0, "magnetic_order": "ferromagnetic", "kind_of_order_is_decided_in_this_method": false}, "notes_on_the_results": {"notes": ["The highest energy at which K 3p holds most of the states is −13.07 eV, and the next band begins 8.90 eV above that.", "The remaining notes are on the crystal's structure and ground state.", "The magnetic order is undecided, since the lowest states are too close to rank with confidence."]}, "run_times": {"this_property": ["Our DFT code, r²SCAN single point with density of states (8 atoms, 300 k-points, 1,805-point k-mesh for the density of states, spin-polarised): 25 s on 16 vCPUs (Intel Xeon)."]}}